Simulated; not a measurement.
{"material": "amorphous SiO₂/largely crystalline HfO₂ with an oxide layer of 75% Ca and 25% Sc", "family": "dipole layers between amorphous silica and largely crystalline hafnia", "design": {"dopant": "Ca", "codopant": "Sc", "share": 25}, "added_cations_1e14_per_cm2": {"Ca": 5.44, "Sc": 1.81}, "method": "Learned potentials made this structure. NEP89 quenched the two films, and PET-MAD relaxed them, and then, with every mass set to 25 u, melted the middle of the stack at 5000 K, held it at 3200 K for 4.5 ps, cooled it to 1400 K in 9 ps and then to 100 K, and relaxed it. r²SCAN at 500 eV (PAW, Γ point, dipole correction) then relaxed it for up to 12 steps, towards 0.12 eV/Å. Atoms tagged 0 stayed where the potentials put them, and those tagged 2 moved as one body. The undoped stacks' and crystalline oxides' values were calculated beforehand in the DFT code, with the same PAW files. A threshold shift is the vacuum step of a blank, which is the same stack with a layer of HfO₂, less this stack's.", "check_against_measurements": "This method missed its check: for six elements, differences between mean shifts were 0.32 V off, where 0.25 was allowed and predicting no change gives 0.44. That supports a large change's direction, and not its size. The other quantities are unchecked. No measured shift was compared for Ca. Measured with Sc alone, in other stacks: −0.05 V for a whole film of its oxide, with fixed charge taken out (Adachi et al., ECS Transactions 11(4), 157, 2007).", "limits": "There is no silicon channel, gate metal or fixed charge, and the layer was put at the interface by hand. The potentials have no explicit long-range electrostatics. PET-MAD's energies favour large dipoles more than r²SCAN's do, so it probably exaggerates differences between layers. The slab's free faces can set its gap. The melt's height is fixed by an assumed volume for each oxide, which the added thickness mostly repeats.", "note": "This is one small glass. Its step scatters from glass to glass by 0.6 to 1.2 V, depending on the layer, so only the mean of many is a prediction. A state's shares are as the DFT code divides it among the atoms, and another division would give other shares.", "zero_of_the_shifts": "The blank only adds HfO₂ to HfO₂, which should shift nothing, yet its vacuum step lies 0.26 ± 0.05 V from that of the stack with no layer, for an unknown cause. So the zero of these shifts is unsure by about that much, and those from the blank were mostly more negative than the measured ones.", "threshold_shift_of_all_cells_V": {"mean": -0.64, "standard_error": 0.078, "cells": 128, "mean_from_the_stack_with_no_layer": -0.376}, "r2SCAN": {"vacuum_step_hafnia_less_silica_eV": -1.139, "slab_gap_eV": 4.255, "highest_filled_state_shares": {"O": 0.94, "Si": 0.02, "Hf": 0.02, "Sc": 0.01, "Ca": 0.01}, "lowest_empty_state_shares": {"O": 0.39, "Si": 0.0, "Hf": 0.61, "Sc": 0.0, "Ca": 0.0}, "threshold_shift_V": -0.48, "largest_force_left_eV_per_angstrom": 0.506, "dopants": {"Ca": {"effective_coordination_number": 5.03, "oxygen_bond_angstrom": 2.338, "share_of_its_oxygens_on_Si": 0.44, "share_of_its_oxygens_on_Hf": 0.6}, "Sc": {"effective_coordination_number": 4.43, "oxygen_bond_angstrom": 2.05, "share_of_its_oxygens_on_Si": 0.5, "share_of_its_oxygens_on_Hf": 0.5}}, "Si_O_Si_bridges": 43, "oxygens_on_one_Si": 10, "O_O_bonds": 0}, "structure_from_the_learned_potentials": {"cell_angstrom": [10.5, 10.5, 29.0], "elements": "O O O O O O Si Si O Si Si O Si Si O O O Si O O O O O Si O Si O O O O O O Si O O Si Si Si O Si O O O O Si O O O Si O O Si Si Si O Si O O O Si O Si O O O Si O O O Si O O O Hf O Hf O O Hf O O O O O Hf Hf O O O O O O Hf O Hf O O O O Hf O O O O O O Hf Hf Hf Hf O O Hf O O O Hf Hf O O O Hf O O O Hf Hf Hf O Hf O O O Hf Hf O O Hf O O O O O Hf Sc O O O Ca Ca O O Ca Sc O O O Ca Ca O Ca", "tags": "01001011010111000000111110000110010111011001010100001110001000111111111121122112221212221211211211112221111212112222212221212222212112111211211111111111111111111", "positions_angstrom": [[6.141, 8.973, 7.573], [7.93, 1.33, 13.938], [9.391, 1.949, 9.333], [10.166, 5.298, 6.527], [1.022, 7.719, 10.119], [6.963, 2.756, 8.686], [6.498, 3.074, 10.274], [8.332, 8.564, 15.203], [1.742, 6.793, 5.755], [4.5, 8.592, 10.662], [8.683, 5.002, 7.133], [8.788, 0.361, 11.483], [7.657, 2.93, 14.206], [1.488, 8.116, 11.622], [5.403, 3.307, 6.728], [3.148, 7.397, 7.932], [1.824, 9.548, 8.256], [3.17, 6.574, 6.527], [3.683, 3.306, 8.706], [4.172, 9.455, 9.323], [5.507, 9.285, 11.665], [5.721, 1.885, 11.105], [5.594, 4.372, 10.776], [2.409, 3.803, 9.66], [5.022, 7.034, 10.56], [0.199, 6.823, 6.278], [8.494, 9.266, 6.849], [4.538, 7.1, 5.799], [6.724, 8.22, 5.278], [2.104, 2.859, 10.925], [1.522, 3.449, 13.621], [7.877, 6.436, 6.912], [0.592, 8.653, 8.843], [0.954, 3.794, 8.908], [10.077, 9.801, 9.327], [9.028, 0.433, 9.846], [9.917, 3.561, 9.514], [8.692, 4.463, 11.91], [7.638, 0.006, 9.088], [5.261, 2.215, 12.659], [10.339, 0.579, 13.701], [3.407, 5.007, 6.779], [8.854, 4.558, 8.707], [2.055, 9.546, 14.169], [5.357, 8.448, 6.216], [8.808, 3.868, 13.496], [4.016, 9.436, 6.558], [9.902, 8.705, 15.734], [8.147, 7.855, 6.067], [7.968, 3.675, 6.448], [6.979, 1.038, 6.74], [7.304, 10.127, 7.561], [1.206, 10.44, 13.122], [4.707, 5.523, 10.088], [5.071, 0.883, 13.556], [4.506, 4.257, 7.695], [0.11, 7.644, 7.68], [5.345, 5.358, 8.608], [8.114, 5.918, 11.972], [3.329, 9.028, 8.007], [9.567, 7.525, 5.299], [6.842, 2.643, 7.076], [7.835, 3.302, 11.121], [7.258, 9.39, 16.104], [3.113, 8.525, 11.569], [8.839, 0.266, 13.114], [3.091, 5.232, 10.171], [1.258, 7.233, 12.913], [3.92, 3.097, 12.697], [2.377, 2.71, 12.512], [10.063, 4.166, 11.035], [0.78, 9.58, 11.835], [10.446, 3.523, 23.72], [3.401, 9.467, 17.86], [0.133, 7.749, 19.331], [10.444, 10.213, 22.195], [5.195, 9.095, 21.907], [6.956, 5.254, 19.997], [5.112, 6.692, 19.486], [5.194, 6.373, 21.708], [5.195, 3.843, 21.898], [6.942, 3.524, 23.717], [3.184, 3.528, 16.215], [8.694, 9.098, 21.902], [5.44, 1.291, 19.575], [6.944, 4.962, 22.188], [10.447, 6.329, 23.66], [10.442, 1.08, 23.672], [1.324, 0.127, 17.9], [1.694, 9.093, 21.903], [1.823, 8.326, 17.029], [3.493, 5.251, 20.03], [1.694, 7.621, 23.292], [4.823, 2.846, 18.583], [1.504, 7.606, 14.996], [8.695, 3.848, 21.906], [8.797, 10.35, 18.05], [7.744, 7.078, 14.947], [2.035, 2.885, 18.733], [7.011, 9.122, 18.216], [5.202, 1.122, 21.711], [8.694, 6.376, 21.705], [3.441, 8.769, 23.722], [6.99, 10.317, 20.084], [3.321, 7.841, 19.515], [10.465, 5.248, 20.073], [3.49, 4.185, 18.042], [1.694, 2.374, 23.296], [8.625, 6.428, 19.492], [5.194, 7.622, 23.295], [8.594, 7.768, 17.899], [7.204, 2.308, 19.446], [10.447, 4.96, 22.189], [3.445, 6.327, 23.664], [1.699, 6.37, 21.706], [10.443, 8.771, 23.719], [3.444, 10.208, 22.194], [10.368, 8.988, 17.76], [6.944, 6.33, 23.663], [6.945, 8.772, 23.72], [8.696, 1.128, 21.711], [1.495, 1.18, 19.59], [1.696, 3.841, 21.902], [5.636, 0.189, 17.964], [3.446, 3.521, 23.719], [3.445, 4.959, 22.189], [8.694, 7.626, 23.29], [5.196, 2.376, 23.293], [3.447, 1.079, 23.663], [8.714, 1.05, 19.642], [1.69, 1.121, 21.714], [6.865, 7.708, 19.686], [3.419, 0.246, 19.722], [6.945, 10.214, 22.196], [0.188, 4.028, 18.257], [10.455, 10.421, 20.153], [2.992, 6.355, 15.189], [8.695, 2.375, 23.297], [3.625, 0.088, 16.302], [10.169, 2.366, 19.282], [6.949, 1.081, 23.671], [7.498, 3.296, 15.758], [1.727, 5.417, 18.01], [1.746, 6.608, 19.637], [4.168, 9.606, 13.263], [0.375, 3.49, 16.376], [6.266, 3.22, 13.446], [5.147, 8.353, 14.204], [5.778, 0.587, 15.716], [8.947, 5.209, 15.572], [0.372, 6.07, 15.295], [5.089, 5.515, 17.813], [6.882, 7.597, 12.689], [1.776, 4.619, 15.21], [5.115, 8.184, 17.76], [2.28, 1.084, 12.755], [8.345, 9.288, 13.645], [6.841, 3.945, 18.037], [5.13, 6.881, 15.803], [8.895, 5.027, 17.973], [1.933, 1.602, 16.082]]}, "structure_after_r2SCAN": {"cell_angstrom": [10.5, 10.5, 29.0], "elements": "O O O O O O Si Si O Si Si O Si Si O O O Si O O O O O Si O Si O O O O O O Si O O Si Si Si O Si O O O O Si O O O Si O O Si Si Si O Si O O O Si O Si O O O Si O O O Si O O O Hf O Hf O O Hf O O O O O Hf Hf O O O O O O Hf O Hf O O O O Hf O O O O O O Hf Hf Hf Hf O O Hf O O O Hf Hf O O O Hf O O O Hf Hf Hf O Hf O O O Hf Hf O O Hf O O O O O Hf Sc O O O Ca Ca O O Ca Sc O O O Ca Ca O Ca", "tags": "01001011010111000000111110000110010111011001010100001110001000111111111121122112221212221211211211112221111212112222212221212222212112111211211111111111111111111", "positions_angstrom": [[6.141, 8.973, 7.573], [7.957, 1.164, 13.838], [9.391, 1.949, 9.333], [10.166, 5.298, 6.527], [1.068, 7.827, 10.169], [6.963, 2.756, 8.686], [6.509, 3.078, 10.263], [8.824, 8.412, 15.062], [1.742, 6.793, 5.755], [4.586, 8.613, 10.66], [8.683, 5.002, 7.133], [8.845, 0.32, 11.437], [7.824, 2.796, 14.099], [1.604, 8.342, 11.616], [5.403, 3.307, 6.728], [3.148, 7.397, 7.932], [1.824, 9.548, 8.256], [3.17, 6.574, 6.527], [3.683, 3.306, 8.706], [4.172, 9.455, 9.323], [5.631, 9.304, 11.616], [5.72, 1.9, 11.086], [5.646, 4.397, 10.769], [2.425, 3.808, 9.645], [5.078, 7.05, 10.516], [0.199, 6.823, 6.278], [8.494, 9.266, 6.849], [4.538, 7.1, 5.799], [6.724, 8.22, 5.278], [2.189, 2.867, 10.924], [1.694, 4.154, 13.314], [7.877, 6.436, 6.912], [0.592, 8.653, 8.843], [0.987, 3.761, 8.858], [10.077, 9.801, 9.327], [9.039, 0.434, 9.818], [9.948, 3.538, 9.456], [8.779, 4.38, 11.832], [7.638, 0.006, 9.088], [5.294, 2.234, 12.647], [10.41, 0.586, 13.648], [3.407, 5.007, 6.779], [8.854, 4.558, 8.707], [2.256, 9.748, 14.118], [5.357, 8.448, 6.216], [8.982, 3.672, 13.338], [4.016, 9.436, 6.558], [10.364, 8.696, 15.606], [8.147, 7.855, 6.067], [7.968, 3.675, 6.448], [6.979, 1.038, 6.74], [7.304, 10.127, 7.561], [1.377, 10.673, 13.12], [4.731, 5.534, 10.093], [5.029, 0.901, 13.512], [4.506, 4.257, 7.695], [0.11, 7.644, 7.68], [5.345, 5.358, 8.608], [8.225, 5.834, 11.94], [3.329, 9.028, 8.007], [9.567, 7.525, 5.299], [6.842, 2.643, 7.076], [7.876, 3.262, 11.059], [7.749, 9.233, 15.946], [3.259, 8.481, 11.637], [8.978, 0.179, 13.041], [3.11, 5.24, 10.16], [1.194, 7.556, 12.921], [4.041, 3.243, 12.695], [2.456, 3.052, 12.503], [10.141, 4.114, 10.965], [1.188, 9.941, 11.695], [11.008, 3.377, 23.383], [3.951, 9.31, 17.662], [0.612, 7.607, 19.237], [11.006, 10.067, 21.857], [5.757, 8.949, 21.57], [7.495, 5.116, 19.693], [5.681, 6.546, 19.198], [5.756, 6.227, 21.371], [5.757, 3.697, 21.561], [7.505, 3.378, 23.38], [3.729, 3.511, 15.878], [9.256, 8.952, 21.564], [5.961, 1.167, 19.268], [7.507, 4.816, 21.851], [11.009, 6.183, 23.322], [11.004, 0.934, 23.334], [1.978, 0.105, 17.567], [2.256, 8.947, 21.566], [2.227, 8.172, 17.05], [4.036, 5.124, 19.695], [2.256, 7.475, 22.954], [5.347, 2.664, 18.2], [1.75, 7.71, 14.929], [9.258, 3.702, 21.568], [9.274, 10.315, 17.752], [8.263, 6.924, 14.82], [2.597, 2.814, 18.463], [7.531, 8.997, 18.001], [5.764, 0.976, 21.373], [9.257, 6.23, 21.368], [4.004, 8.623, 23.384], [7.53, 10.214, 19.766], [3.883, 7.728, 19.268], [11.058, 5.095, 19.739], [4.056, 4.064, 17.739], [2.257, 2.228, 22.959], [9.201, 6.295, 19.199], [5.756, 7.476, 22.957], [9.177, 7.725, 17.725], [7.707, 2.198, 19.152], [11.009, 4.814, 21.851], [4.007, 6.181, 23.326], [2.261, 6.224, 21.368], [11.005, 8.625, 23.381], [4.007, 10.062, 21.856], [10.884, 8.972, 17.752], [7.506, 6.184, 23.325], [7.507, 8.626, 23.383], [9.258, 0.982, 21.373], [2.057, 1.106, 19.262], [2.259, 3.695, 21.564], [6.039, 0.002, 17.698], [4.008, 3.375, 23.381], [4.008, 4.813, 21.851], [9.256, 7.48, 22.953], [5.758, 2.23, 22.955], [4.009, 0.933, 23.326], [9.242, 1.003, 19.318], [2.253, 0.975, 21.376], [7.421, 7.568, 19.447], [3.963, 0.116, 19.47], [7.507, 10.068, 21.858], [0.741, 3.915, 17.928], [11.009, 10.248, 19.734], [3.383, 6.589, 14.919], [9.257, 2.229, 22.96], [4.155, -0.393, 15.896], [10.737, 2.252, 18.967], [7.511, 0.935, 23.333], [7.87, 3.159, 15.639], [2.298, 5.302, 17.639], [2.288, 6.51, 19.272], [4.399, 9.485, 13.395], [0.937, 3.372, 16.065], [6.404, 3.137, 13.431], [5.744, 8.416, 14.113], [6.252, 0.294, 15.441], [9.462, 5.012, 15.259], [0.799, 6.099, 15.33], [5.637, 5.386, 17.506], [7.183, 7.667, 12.492], [2.288, 4.767, 15.097], [5.67, 8.011, 17.549], [2.192, 1.574, 13.172], [8.694, 9.145, 13.51], [7.365, 3.841, 17.758], [5.605, 6.795, 15.566], [9.443, 4.911, 17.673], [2.603, 1.462, 15.705]]}, "run_times": ["melt and quench of 2 cells with the learned potential PET-MAD, 64 runs (161 atoms): 2,062 to 7,058 s each on 4 vCPUs (AMD EPYC, Intel Xeon).", "r²SCAN relaxation, 128 runs (161 atoms): 92 to 856 s each on 16 vCPUs (AMD EPYC, Intel Xeon).", "HSE06 single point, 4 runs (161 atoms): 427 to 442 s each on 16 vCPUs (AMD EPYC)."]}